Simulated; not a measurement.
{"formula": "CoGeTe", "space_group": "Pbca", "property": "point defect", "of": {"defect": "I on Te's site"}, "method": {"name": "HSE06 supercell at one k-point, with the atoms held where r²SCAN left them after a search in PBEsol, and corrected for its size", "program": "VASP 6.6.1, with our DFT code for the band gap and the permittivities, and pydefect 0.10.1 for the correction"}, "caution": "Some of these results are doubtful; see the notes after them.", "structure": {"cell": {"a": 6.168, "b": 6.208, "c": 11.128}, "sites": [["Co", "8c", 0, 0.1105, 0.1108], ["Ge", "8c", 0.1631, 0.2256, 0.9315], ["Te", "8c", 0.1184, 0.0093, 0.6755]], "relaxed_in": "r²SCAN", "starting_structure": "a calculated one from the Materials Project"}, "values": {"stable_charges": null, "transition_levels": null}, "ground_state": {"method": "r²SCAN", "program": "our DFT code", "energy_above_hull_meV_per_atom": 18, "magnetic_order": "none"}, "notes_on_the_results": {"notes": ["Charges from +1 to −1 were calculated, in a supercell of 96 atoms whose images lie 12.4 Å apart. There, at one mean-value k-point, away from Γ, VASP relaxed ten defect structures with PBEsol, and then, with r²SCAN, the best at each charge that the defect held. A relaxation stops, often at its first step in the second functional, once it is predicted to gain under 4 meV more in the first or 8 meV in the second, and that gain is counted. One that runs out of steps may have up to 50 meV left. The size correction (after Kumagai and Oba) uses a static permittivity of 31 to 33 by axis, from our DFT code's perturbation theory with r²SCAN. That functional gives this crystal a direct gap of only 0.34 eV, so the permittivity is a rough one, from a coarse k-mesh that avoids the points of high symmetry.", "VASP then ran HSE06 on two of the defect's structures and on the perfect cell, with the atoms held. Those are the states that were stable in r²SCAN or might become so, and the hybrid hasn't tested any other charge. The valence-band top is the perfect cell's highest level, moved by r²SCAN's step from its k-point to the true top, and the gap of 0.8 eV is HSE06's by our DFT code. These values leave out spin–orbit coupling, which hardly changes the ground state's gap.", "Its levels in HSE06 aren't settled, since not every run finished soundly.", "Counting from the valence-band top, the study from r²SCAN's energies, in the same gap, has (+1/0) shallow, about 0.01 eV from the conduction-band bottom by a hydrogen-like model.", "These further numbers aren't settled. HSE06 has only a state at a charge of +1, and so no level.", "The remaining notes are on the crystal's structure and ground state.", "The ground state's band edges weren't searched for again with spin–orbit coupling, so its gap with that may be too wide.", "In r²SCAN, a gap as narrow as this crystal's is often half the real one, or less."], "on_the_method": {"known_error": "Twenty donors' levels were 0.13 eV from measured ones on average, but the eight deeper than 0.1 eV were 0.3 off and the worst 1.2."}}, "run_times": {"this_property": ["Our DFT code, r²SCAN single point (24 atoms, 24 k-points): 14 s on 4 vCPUs (AMD EPYC).", "Our DFT code, HSE06 single point with band energies, 3 runs (24 atoms, 54 k-points): from 6.4 min (bands at 4 k-points) to 9.2 min (bands at 10 k-points) on 32 vCPUs (AMD EPYC), summing to 24 min.", "Our DFT code, HSE06 single point (24 atoms, 54 k-points): 3.9 min on 32 vCPUs (AMD EPYC).", "Our DFT code, r²SCAN single point with band energies (24 atoms, 75 k-points, bands at 4 k-points): 10 s on 16 vCPUs (AMD EPYC).", "Our DFT code, r²SCAN DFPT permittivity and Born charges with their ground state (24 atoms, 18 k-points): 14 min on 16 vCPUs (AMD EPYC).", "Our DFT code, r²SCAN DFPT Γ-point phonons with their ground state (24 atoms, 18 k-points): 1.7 h on 16 vCPUs (AMD EPYC).", "pydefect, finite-size charge corrections, 10 runs: 2 to 4 s each on 4 vCPUs, summing to 25 s.", "Its runs, timed or not, include those on the perfect crystal, and the semilocal search for the defect's structures."]}}